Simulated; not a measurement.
{"step": "MoO2(NH)Cl* → MoO2(HCl)N*", "face": "β-Mo₂N(001)", "about": "Part of a network of reactions for the thermal atomic layer deposition of Mo2N on itself. The slab was cut from the crystal at rev-vdW-DF2's lattice (a = 4.244, c = 7.987 Å), and is 10.3 Å thick, with its lowest 67% of atoms held and Mo and N outermost. In rev-vdW-DF2 it had the lowest surface energy of 12 endings with the film's own formula, of 8 low-index faces that aren't polar, each in its smallest cell. In rev-vdW-DF2's tests of this slab with Cl, CO and an adatom, a finer k-mesh than the energies' moved an energy of adsorption by up to 0.03 eV (1.3%), a wider cell (where the site was the same) by 0.01 eV (0.4%), and more held layers by 0.01 eV (0.6%), where the percentages are of those energies' mean size. In rev-vdW-DF2 3.5% of the bulk crystal's phonon modes are imaginary, down to 125i cm⁻¹, so it may distort, though this slab didn't. By that functional's static energies this ending would take up more N wherever the film is stable, so a lone fragment here binds to a face that would probably be partly covered. Vibrations are taken on a rigid slab, so by the reduced mass the stretch of a bond to one of its N, other than H's, can be a quarter or more too low. The film is taken to be this form of the crystal, though it may grow in another, or be amorphous.", "method": "Plane-wave PAW DFT in our DFT code. rev-vdW-DF2 made the structures and vibrations, from starts that learned potentials proposed, and r²SCAN+rVV10, optB88-vdW and RPBE are single points on those structures. optB88-vdW is close kin to rev-vdW-DF2, so their agreement shows little, and RPBE has no dispersion, so it binds large fragments too weakly. A star marks what is adsorbed. Each fragment is alone in its cell on a clean face, where a film that grows is crowded and rough. Energies are electronic, with no zero-point energy unless they say so. The slab is Mo72N36, with its lowest 72 atoms held, in a cell of 1.08 nm² by 27.5 Å, with a dipole correction. Its k-mesh is 2×2 shifted for structures and 3×3 shifted for energies, which are extrapolated from a Gaussian smearing of 0.2 eV. Each energy had a search for lower electronic states. rev-vdW-DF2's also tested for a magnet, and the other methods have spin only where it found one. Wavenumbers are with the slab held still, so by the reduced mass the stretch of a bond to one of its atoms is too low, by up to about half where that atom is much the lighter. Reactants and products are each at their lowest found, and apart, from runs that aren't among those timed here. Atoms count as bonded within 1.22 times the sum of their covalent radii plus 0.1 Å, and hollows of different stacking aren't told apart.", "search": "The learned potential PET-MAD began 18 scans and 40 guesses with the bonds half made, and refined the lowest, which it also tried at 24 other places. Another learned potential climbed from 32 copies of the lowest tops. DFT tried 2 of the lowest paths, and a lower one may exist. Moves between sites and conformers are taken to be faster than the step. One calculator jumped between all these structures, which is the likely cause of any warning on its trajectory's energy.", "known_errors": ["Against 15 barriers of small molecules on Ru, Rh, Ir and NiAl, derived from measurements (three are those of functionals that match molecular beams, one of them RPBE), the mean absolute error was 0.41 eV (46% of the mean size) in rev-vdW-DF2, 0.50 (55%) in r²SCAN+rVV10, 0.35 (39%) in optB88-vdW and 0.16 (18%) in RPBE. On average rev-vdW-DF2 put the 7 from the gas 0.56 eV (77%) too low, the 5 splittings on the surface 0.29 eV (31%) too low and the 3 recombinations 0.28 eV (22%) too high. In rev-vdW-DF2, 29 differences between them of over 0.2 eV (0.87 on average) were 58% off, and 86% had the right sign. So rev-vdW-DF2 missed our pass mark (0.2 eV and 25%, with differences under 50% off and 85% right in sign). RPBE met it. Trends between faces are barely tested. No measured case had a halogen, a precursor or a large ligand, or was on Mo or a silicide.", "In all 26 whole reactions that were checked against tabulated enthalpies (of metal halides, carbonyls and RuO₄), all four methods put the way from the gaseous precursor to the film too far uphill, by a mean 1.6 to 1.9 eV a molecule (47% to 57% of the mean size). Their spread doesn't show this error, and how it's shared among the steps is unknown.", "A random 162 steps were searched again on PET-MAD alone, about three times as hard and from another seed. In rev-vdW-DF2 its top was over 0.1 eV lower (about 14% of a typical barrier) in 24, and that much higher in 11. Only 10 of the lower ones were converged saddles that lead to the products, and those were at most 0.5 eV lower.", "As a test of the program alone, VASP made r²SCAN+rVV10 single points on the same structures for 1099 steps of smaller fragments without spin. Its barriers differed from our DFT code's by a mean 0.004 eV (0.6% of their mean size), and by at most 0.03."], "outcome": "The top is a saddle that was converged on DFT's forces, with a negative curvature along its mode. DFT relaxations from its two sides gave the structures before and after it. Those could stop at 0.05 eV/Å, so either may be a shelf and no true minimum.", "top_above_the_reactants_eV": {"rev-vdW-DF2": 2.33, "r²SCAN+rVV10": 2.5, "optB88-vdW": 2.36, "RPBE": 2.06, "range": "0.44 eV, 19% of their mean size (0.17 eV without RPBE)"}, "reaction_energy_eV": {"rev-vdW-DF2": 2.27, "r²SCAN+rVV10": 2.44, "optB88-vdW": 2.28, "RPBE": 1.94, "range": "0.50 eV, 22% of their mean size (0.17 eV without RPBE)", "signs": "agree"}, "rates": {"about": "By transition-state theory, at kT/h over the highest in free energy of the top and the two sides, with no tunnelling, diffusion or count of equivalent paths. Where two fragments meet, a constant is per site, and is to be multiplied by both coverages. The adsorbate's atoms vibrate harmonically on a rigid slab, with imaginary modes and those under 50 cm⁻¹ raised to that, which understates the entropy of what is loosely bound.", "°C": [200, 300, 400], "forward": {"rev-vdW-DF2_zero_point_change_to_the_top_eV": -0.17, "rev-vdW-DF2_prefactor_over_the_top_at_300_°C_per_s": "7.5e+13", "log10_rate_constant_per_s": {"rev-vdW-DF2": [-9.2, -5.1, -2.2], "r²SCAN+rVV10": [-11.0, -6.6, -3.5], "optB88-vdW": [-9.5, -5.3, -2.4], "RPBE": [-6.3, -2.7, -0.2], "range": [4.7, 3.9, 3.3], "range_without_RPBE": [1.8, 1.5, 1.3]}}, "backward": {"rev-vdW-DF2_zero_point_change_to_the_top_eV": -0.06, "rev-vdW-DF2_prefactor_over_the_top_at_300_°C_per_s": "1.0e+12", "log10_rate_constant_per_s": {"rev-vdW-DF2": [12.0, 12.0, 12.0], "r²SCAN+rVV10": [12.0, 12.0, 12.0], "optB88-vdW": [11.8, 11.8, 11.9], "RPBE": [11.4, 11.5, 11.5], "range": [0.6, 0.5, 0.5], "range_without_RPBE": [0.2, 0.2, 0.1]}}}, "in_rev-vdW-DF2": {"apart": {"MoO2(NH)Cl*": "Mo to 4 Mo; Cl to 1 Mo; N to 1 Mo; O to 1 Mo (×2)", "MoO2(HCl)N*": "Mo to 4 Mo; N to 2 Mo; O to 1 Mo (×2)"}, "along_the_path": {"before": {"eV_against_the_top_on_the_structures_mesh": -1.45, "parting_N3–H4_Å": 1.03, "forming_Cl2–H4_Å": 2.74, "bonded": "Mo to 3 Mo; N to 2 Mo; O to 1 Mo (×2)"}, "top": {"eV_against_the_top_on_the_structures_mesh": 0.0, "parting_N3–H4_Å": 1.53, "forming_Cl2–H4_Å": 1.44, "bonded": "Mo to 4 Mo; N to 2 Mo; O to 1 Mo (×2)"}, "after": {"eV_against_the_top_on_the_structures_mesh": -0.06, "parting_N3–H4_Å": 2.56, "forming_Cl2–H4_Å": 1.3, "bonded": "Mo to 4 Mo; N to 2 Mo; O to 1 Mo (×2)"}}, "at_the_top": {"bonds_to_the_slab_Å": {"Mo1–Mo(s)": [2.63, 2.76, 3.22, 3.25], "N3–Mo(s)": [2.09, 2.12], "O5–Mo(s)": [2.03], "O6–Mo(s)": [2.01]}, "own_bonds_Å": {"Mo1–Cl2": 2.8, "Mo1–N3": 1.88, "Cl2–H4": 1.44, "Mo1–O5": 1.84, "Mo1–O6": 1.86}, "bader_charge_e": -1.55, "bader_charges_e": {"Mo1": 1.74, "Cl2": -0.46, "N3": -1.27, "H4": 0.39, "O5": -0.98, "O6": -0.98}, "work_function_eV": {"clean": 4.15, "with_it": 4.78}, "d_band_centre_of_the_bonded_atoms_when_clean_eV": -0.3, "largest_move_of_a_slab_atom_Å": 0.26, "wavenumbers_cm-1": "398i 24 64 107 117 144 207 257 288 344 392 414 568 661 679 692 716 1317", "structure_Å": "Mo1 0.00 0.00 1.84; Cl2 1.50 0.82 4.06; N3 1.81 -0.03 1.35; H4 2.04 0.41 2.79; O5 -1.02 -1.53 1.77; O6 -1.03 1.55 1.84; Mo(s) 2.10 1.34 -0.25; Mo(s) -0.92 -1.54 -0.26; Mo(s) 2.05 -1.43 -0.19; Mo(s) -0.84 1.48 -0.16"}}, "doubts": ["Some of these results are doubtful; see the notes after them."], "notes_on_the_results": {"doubts": ["MoO2(NH)Cl* had the program's warning on its electronic state: density in vacuum."]}, "run_times": ["a search for a fragment's poses with the learned potential PET-MAD (114 atoms): 1,569 s on 16 vCPUs (Intel Xeon).", "a search for a step's saddles with the learned potential PET-MAD (114 atoms): 1,142 s on 16 vCPUs (AMD EPYC).", "rev-vdW-DF2 search for a saddle and its ends in our DFT code, with the learned potential PET-MAD choosing the steps (114 atoms): 2,099 s on 16 vCPUs (Intel Xeon).", "rev-vdW-DF2 relaxation of a slab in our DFT code (108 atoms): 56 s on 16 vCPUs (AMD EPYC).", "rev-vdW-DF2 single point on a slab in our DFT code, with a search for lower electronic states, 3 runs (108 to 114 atoms): 31 to 1,487 s each on 16 vCPUs (AMD EPYC, Intel Xeon).", "r²SCAN+rVV10 single point on a slab in our DFT code, with a search for lower electronic states, 2 runs (108 to 114 atoms): 227 to 498 s each on 16 vCPUs (AMD EPYC, Intel Xeon).", "optB88-vdW single point on a slab in our DFT code, with a search for lower electronic states, 2 runs (108 to 114 atoms): 95 to 135 s each on 16 vCPUs (Intel Xeon).", "RPBE single point on a slab in our DFT code, with a search for lower electronic states, 2 runs (108 to 114 atoms): 78 to 122 s each on 16 vCPUs (Intel Xeon).", "searches for saddles and their ends with a learned potential, and not DFT (114 atoms): 40 s on one shared H100.", "rev-vdW-DF2 force constants of an adsorbate by finite differences in our DFT code (114 atoms): 1,583 s on 16 vCPUs (Intel Xeon)."]}